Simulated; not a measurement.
{"formula": "MgPtAu2", "space_group": "I-4m2", "property": "relaxed structure and formation energy", "method": {"name": "r²SCAN", "program": "dft", "known_error": "On alloys and other crystals with few anions or none in our tests, it missed measured formation enthalpies by 0.05 eV per atom and volumes by 1.5% on average. Its competing phases and elements may have used any of our builds. Put on one zero, their energies agreed within 0.13 meV per atom in nine of ten, but about one magnetic run in fifty ended in another state."}, "notes": ["A learned potential took the relaxation's first steps, and DFT finished it. No distortion of lower symmetry was looked for, except any that an order of spins or orbitals brings, so the crystal may be unstable against one.", "The values with spin–orbit coupling rest on a further run, with no atom moved. All the others leave it out.", "The hull is built from a list of measured and predicted phases of these elements, in the same method. Most of those were relaxed by a learned potential and then loosely by DFT, which in a few left the potential's cell as it was.", "In our tests the cohesive energies of 22 transition metals missed by 0.4 eV per atom on average, and a compound carries its elements' errors in proportion.", "The states at the Fermi level are averaged over about 0.1 eV.", "A label such as Au1 counts that element's sites, in the structure's order.", "The formation energy is relative to hcp Mg, fcc Pt and fcc Au."], "values": {"formation_energy_eV_per_atom": -0.475, "energy_above_hull_meV_per_atom": 45, "cohesive_energy_eV_per_atom": 4.03, "band_gap_eV": 0.0, "states_at_fermi_level_per_eV_per_atom": 0.23, "unenhanced_sommerfeld_coefficient_mJ_per_K2_per_mol_of_atoms": 0.54, "density_g_per_cm3": 15.4, "volume_Å3_per_atom": 16.53, "magnetic_order": "none", "formation_energy_with_spin_orbit_eV_per_atom": -0.469, "band_gap_with_spin_orbit_eV": 0.0, "states_at_fermi_level_with_spin_orbit_per_eV_per_atom": 0.24, "dimensions_of_bonding": 3, "is_polar": false, "nearest_neighbours_Å": {"Mg–Au": 2.86, "Pt–Au": 2.86}, "neighbours": {"Mg": "8 Au at 2.86 Å and 4 Pt at 2.86 Å [cuboctahedron]", "Pt": "8 Au at 2.86 Å and 4 Mg at 2.86 Å [cuboctahedron]", "Au1": "4 Mg at 2.86 Å, 4 Pt at 2.86 Å and 4 Au at 2.86 Å [cuboctahedron]", "Au2": "4 Pt at 2.86 Å, 4 Mg at 2.86 Å and 4 Au at 2.86 Å [cuboctahedron]"}, "lowest_mixture_of_other_formulas": [{"formula": "Mg3Pt4Au5", "space_group": "P2/m", "share_of_atoms": 0.75, "formation_energy_eV_per_atom": -0.543, "structure_is_from": "our own calculations"}, {"formula": "MgAu3", "space_group": "Cmcm", "share_of_atoms": 0.25, "formation_energy_eV_per_atom": -0.408, "structure_is_from": "the Materials Project"}], "energy_above_that_mixture_meV_per_atom": 34}, "structure": {"cell": {"a": 4.038, "c": 8.112}, "sites": [["Mg", "2a", 0, 0, 0], ["Pt", "2c", 0, 0.5, 0.25], ["Au", "2b", 0, 0, 0.5], ["Au", "2d", 0, 0.5, 0.75]], "relaxed_in": "r²SCAN", "before_relaxation": {"source": "a calculated one from the Alexandria database", "space_group": "I-4m2", "cell": {"a": 4.078, "c": 8.181}, "sites": [["Mg", "2a", 0, 0, 0], ["Pt", "2c", 0, 0.5, 0.25], ["Au", "2b", 0, 0, 0.5], ["Au", "2d", 0, 0.5, 0.75]]}}, "notes_on_the_results": {"notes": ["The crystal lies 45 meV per atom above another structure of this formula, one from Alexandria in space group P4/mmm. That structure has a formation energy of −0.520 eV per atom and 16.4 Å³ per atom, and is listed with 4 atoms in its primitive cell. On its own mesh of k-points, that structure's gap is zero in r²SCAN.", "No lower state came from starting with parallel spins."]}, "run_times": {"relaxation_and_ground_state": ["The learned potential PET-MAD, first guess at the structure, which DFT may not use (4 atoms): 9 s on 4 vCPUs (Intel Xeon).", "r²SCAN single point, 4 runs (4 atoms): from 7 s (128 k-points, spin-polarised) to 27 s (432 k-points, spin-polarised, light settings) on 4 vCPUs, summing to 61 s.", "r²SCAN relaxation (4 atoms, 600 k-points, 4 steps): 12 s on 4 vCPUs (AMD EPYC).", "r²SCAN relaxation (4 atoms, 3,200 k-points, 6 steps): 13 s on 16 vCPUs (AMD EPYC).", "r²SCAN single point with band energies (4 atoms, 800 k-points, bands at 278 k-points): 17 s on 4 vCPUs (AMD EPYC).", "r²SCAN single point with density of states (4 atoms, 2,025 k-points): 20 s on 4 vCPUs (AMD EPYC).", "r²SCAN+SOC single point with density of states (4 atoms, 2,025 k-points): 23 s on 16 vCPUs (AMD EPYC).", "Together these used 18 vCPU-minutes."]}}